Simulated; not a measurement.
{"formula": "BaCaZnS3", "space_group": "Cmcm", "property": "electronic permittivity and Born charges", "method": {"name": "HSE06 perturbation theory, with the ions held, on the structure from r²SCAN", "program": "our DFT code", "known_error": "In our tests of HSE06 on 19 crystals without moments, the electronic permittivity was typically 2% from the measured one, and at worst 35% too low."}, "notes": ["The indices and the reflectance, at normal incidence, hold well below the gap and above the vibrations, and the polarisability is by Clausius and Mossotti's relation. A single permittivity is a mean over directions, and the single index and the reflectance follow from the mean electronic permittivity. The principal indices are listed lowest first, and the birefringence is their spread.", "Tensors have x along a and y in the plane of a and b, and a Born tensor is that of the atom at its site's listed position, with a row for each direction of the field. An element's sites are numbered in the structure's order.", "The structure's stability wasn't tested in HSE06.", "The remaining notes are on the crystal's structure and ground state.", "The gap in r²SCAN is typically 20 to 30% too narrow, by our tests."], "caution": "Some of these results are doubtful; see the notes after them.", "structure": {"cell": {"a": 4.081, "b": 13.657, "c": 10.604}, "sites": [["Ba", "4c", 0, 0.2538, 0.25], ["Ca", "4a", 0, 0, 0], ["Zn", "4c", 0, 0.5349, 0.25], ["S", "4c", 0, 0.935, 0.25], ["S", "8f", 0, 0.3671, 0.5731]], "relaxed_in": "r²SCAN", "starting_structure": "a calculated one from the Open Quantum Materials Database"}, "values": {"electronic_permittivity": 4.65, "refractive_index": 2.16, "principal_refractive_indices": [2.13, 2.143, 2.196], "birefringence": 0.066, "reflectance_below_the_gap": 0.134, "electronic_polarisability_Å3_per_formula_unit": 19.4, "electronic_permittivity_tensor": [[4.82, 0, 0], [0, 4.54, 0], [0, 0, 4.59]], "born_charges_e": [{"site": "Ba", "mean": 2.78, "tensor": [[2.73, 0, 0], [0, 3.19, 0], [0, 0, 2.43]]}, {"site": "Ca", "mean": 2.17, "tensor": [[2.34, 0, 0], [0, 1.68, 0.29], [0, 0.49, 2.49]]}, {"site": "Zn", "mean": 1.76, "tensor": [[2.09, 0, 0], [0, 1.44, 0], [0, 0, 1.74]]}, {"site": "S1", "mean": -2.34, "tensor": [[-2.86, 0, 0], [0, -2.19, 0], [0, 0, -1.97]]}, {"site": "S2", "mean": -2.19, "tensor": [[-2.15, 0, 0], [0, -2.06, 0.1], [0, 0.12, -2.35]]}]}, "ground_state": {"method": "r²SCAN", "program": "our DFT code", "energy_above_hull_meV_per_atom": 23, "magnetic_order": "none"}, "repeats": [{"of": "the electrons' response", "report": ["Electronic permittivity: no result. By our estimate, VASP's finite fields in HSE06 would take longer for this cell and gap than we allow."]}], "notes_on_the_results": {"notes": ["Those differ slightly, which adds to the error of any difference between the runs, and can by itself fail a check.", "The field's k-mesh was a little too coarse. So HSE06's response is corrected by two thirds of the change that r²SCAN shows from that mesh to a converged one, since HSE06's electronic permittivity changed by about that share in our tests. Uncorrected, the mean electronic permittivity is 4.61."]}, "run_times": {"this_property": ["Our DFT code, HSE06 single point (12 atoms, 20 k-points): 12 s on 16 vCPUs (AMD EPYC).", "Our DFT code, HSE06 DFPT permittivity and Born charges with their ground state (12 atoms, 20 k-points): 13 min on 16 vCPUs (AMD EPYC).", "Our DFT code, r²SCAN DFPT permittivity and Born charges with their ground state (12 atoms, 20 k-points): 2.2 min on 4 vCPUs (Intel Xeon).", "Our DFT code, r²SCAN DFPT permittivity and Born charges with their ground state (12 atoms, 81 k-points, further k-points of its own for the field's response): 18 s on 16 vCPUs (AMD EPYC).", "Together these used 3.7 vCPU-hours."]}}